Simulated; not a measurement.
{"formula": "InAlO3", "space_group": "Pnma", "property": "electric field gradients and quadrupole couplings", "method": {"name": "r²SCAN", "program": "dft", "known_error": "In our tests on 74 crystals, 83 quadrupole couplings of various elements lay typically 10% from the measured ones, and within 25% four times in five, though small ones can be far off."}, "notes": ["The gradients are for atoms at rest. Vzz is the tensor's principal value of largest size. A coupling is the size of eQVzz/h, for the isotope's tabulated quadrupole moment Q (Stone, IAEA, INDC(NDS)-0833, 2021). A site's number counts its element's sites in the structure's order.", "Spin–orbit coupling is left out, which can move the gradients at and beside In. In our tests it moved some heavy elements' by next to nothing, and Bi's in Bi₂Se₃ by over half.", "The remaining notes are on the crystal's structure and ground state.", "The gap in r²SCAN is typically 20 to 30% too narrow, by our tests."], "caution": "The crystal's structure or ground state is in some doubt; see the notes after the results.", "structure": {"cell": {"a": 5.243, "b": 7.387, "c": 5.054}, "sites": [["In", "4c", 0.0562, 0.25, 0.4817], ["Al", "4a", 0, 0, 0], ["O", "4c", 0.4557, 0.25, 0.6113], ["O", "8d", 0.2006, 0.5587, 0.6973]], "relaxed_in": "r²SCAN", "starting_structure": "a calculated one from the Open Quantum Materials Database"}, "values": {"sites": {"In": {"Vzz_1e21_V_per_m2": -8.12, "asymmetry": 0.55, "isotope": "115In", "quadrupole_coupling_size_MHz": 152, "highest_NQR_line_MHz": 24.6}, "Al": {"Vzz_1e21_V_per_m2": 0.69, "asymmetry": 0.24, "Vzz_axis": "at 83° to its shortest bond (to O)", "isotope": "27Al", "quadrupole_coupling_size_MHz": 2.43, "highest_NQR_line_MHz": 0.72}, "O1": {"Vzz_1e21_V_per_m2": -3.0, "asymmetry": 0.77, "isotope": "17O", "quadrupole_coupling_size_MHz": 1.86, "highest_NQR_line_MHz": 0.51}, "O2": {"Vzz_1e21_V_per_m2": -1.92, "asymmetry": 0.47, "isotope": "17O", "quadrupole_coupling_size_MHz": 1.19, "highest_NQR_line_MHz": 0.343}}}, "ground_state": {"method": "r²SCAN", "program": "dft", "energy_above_hull_meV_per_atom": 47, "magnetic_order": "none"}, "notes_on_the_results": {"notes": ["By Löwdin's projections, Al's p orbital along the axis of Vzz holds 0.42 electrons, and the two across it 0.43 each on average. These counts move charge from anions to cations, so they compare only between sites with like neighbours, and to about 0.03 electron. In our tests an imbalance of under 0.2 electron followed the gradient poorly.", "The remaining notes are on the crystal's structure and ground state.", "Another structure of this formula, one from the Materials Project in space group P6_3/mmc, lies 15 meV per atom below the crystal."]}, "run_times": {"this_property": ["r²SCAN single point with electric field gradients (20 atoms, 200 k-points): 14 s on 4 vCPUs (Intel Xeon).", "r²SCAN single point (20 atoms, 200 k-points): 21 s on 4 vCPUs (AMD EPYC).", "Together these used 2.3 vCPU-minutes."]}}